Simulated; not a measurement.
{"step": "Al(CH3)2Cl* → Al(CH3)2* + Cl*", "covered_by": "I*, 6 in the cell, or 5.2 a nm²", "face": "Al₃Sc(111)", "about": "Part of a network of reactions for the thermal atomic layer deposition of Al3Sc on itself. The slab was cut from the crystal at rev-vdW-DF2's lattice (a = 4.094 Å), and is 7.3 Å thick, with its lowest 50% of atoms held and Al and Sc outermost. In rev-vdW-DF2 it had the lowest surface energy of 9 endings of 5 low-index faces that aren't polar, each in its smallest cell, at chemical potentials midway between those of the film's equilibria with its two neighbouring solids. In rev-vdW-DF2's tests of this slab with Cl, CO and an adatom, a finer k-mesh than the energies' moved an energy of adsorption by up to 0.03 eV (2.3%), a wider cell (where the site was the same) by 0.04 eV (2.8%), and more held layers by 0.11 eV (7.6%), where the percentages are of those energies' mean size.", "method": "Plane-wave PAW DFT in our DFT code. rev-vdW-DF2 made the structures and vibrations, from starts that learned potentials proposed, and r²SCAN+rVV10, optB88-vdW and RPBE are single points on those structures. optB88-vdW is close kin to rev-vdW-DF2, so their agreement shows little. RPBE has no dispersion, so it binds large fragments too weakly, to the slab and to each other. A star marks what is adsorbed. Energies are electronic, with no zero-point energy unless they say so. PET-MAD ran with D3 dispersion. The slab is Al48Sc16, with its lowest 32 atoms held, in a cell of 1.16 nm² by 27.5 Å, with a dipole correction. Its k-mesh is 2×2 shifted for structures and 3×3 shifted for energies, which are extrapolated from a Gaussian smearing of 0.2 eV. Each energy had a search for lower electronic states. rev-vdW-DF2's also tested for a magnet, and the other methods have spin only where it found one. In a bond or a structure the slab's atoms are marked (s) and the layer's (l), and z is from the slab's highest atom under the layer alone. Atoms count as bonded within 1.22 times the sum of their covalent radii plus 0.1 Å, and hollows of different stacking aren't told apart. Wavenumbers are with the slab held still, so by the reduced mass the stretch of a bond to one of its atoms is too low, by up to about half where that atom is much the lighter. The layer is held still too, so the stretch of a heavy atom's bond to one of its light atoms can be several times too low. The layer's copies are spectators, and whatever the equation names is added to them. Every structure has that same count, which stay whole on the slab but are arranged anew, and its energy is taken against the layer alone, as its own search arranged it, which needn't be the lowest way. What is added can squeeze the spectators into the rest of a small cell, which can cost more than on a wide face at this coverage. Only a metal atom that is added, bare or in a complex, may bond to spectators, and not if one of its ligands is their like. Any other bond to one counts as another species, and so as another step. Whether such a layer would form, or last at a process's temperature, isn't tested here. Each reactant and product is at its lowest found, in a cell of its own with the whole layer. But Al(CH3)2Cl* was sought by landing the free molecule, so a lower form may lie behind a barrier. A path may pass through such a form, and the values still count from the given one.", "the_layer_alone_in_rev-vdW-DF2": {"copies_by_their_bonds": {"I to 2 Al and 1 Sc": 4, "I to 1 Al and 1 Sc": 2}}, "search": "The learned potential PET-MAD began 18 scans and 40 guesses with the bonds half made, tried tops in 64 further arrangements of the spectators, and refined the lowest. DFT tried 3 of its lowest paths, and a lower one may exist. Moves between sites, of the spectators too, are taken to be faster than the step.", "known_errors": ["Against 15 barriers of small molecules on Ru, Rh, Ir and NiAl, derived from measurements (three are those of functionals that match molecular beams, one of them RPBE), the mean absolute error was 0.41 eV (46% of the mean size) in rev-vdW-DF2, 0.50 (55%) in r²SCAN+rVV10, 0.35 (39%) in optB88-vdW and 0.16 (18%) in RPBE. On average rev-vdW-DF2 put the 7 from the gas 0.56 eV (77%) too low, the 5 splittings on the surface 0.29 eV (31%) too low and the 3 recombinations 0.28 eV (22%) too high. In rev-vdW-DF2, 29 differences between them of over 0.2 eV (0.87 on average) were 58% off, and 86% had the right sign. So rev-vdW-DF2 missed our pass mark (0.2 eV and 25%, with differences under 50% off and 85% right in sign). RPBE met it. Trends between faces are barely tested. No measured case had a halogen, a precursor or a large ligand, or was on Mo or a silicide.", "In all 26 whole reactions that were checked against tabulated enthalpies (of metal halides, carbonyls and RuO₄), all four methods put the way from the gaseous precursor to the film too far uphill, by a mean 1.6 to 1.9 eV a molecule (47% to 57% of the mean size). Their spread doesn't show this error, and how it's shared among the steps is unknown.", "That check is of clean faces. Among spectators only two values were checked, water's binding among O on Ru and CO's barrier to burning among O on Rh (with 0.44 of a layer, against the measured 0.5), and the mean absolute error was 0.18 eV (20% of the mean size) in rev-vdW-DF2, 0.33 (37%) in r²SCAN+rVV10, 0.18 (21%) in optB88-vdW and 0.27 (30%) in RPBE. These are too few for a pass.", "A lower arrangement may exist. A fragment that is no step's reactant has seldom had such a start.", "Of 161 random states and tops on covered faces, a search twice as long from another seed found one lower by over 0.1 eV for 29 (18%), by 1.12 eV at most, and only a higher one for 25. It found one for 1 of the 2 that had none.", "In 14 random cases with no spin in the narrower cells, VASP's r²SCAN+rVV10 gave the saddles' heights over their two ends within 0.008 eV of this program's on average (1.0% of their mean size), and 0.04 eV at worst."], "outcome": "The top is a saddle that was converged on DFT's forces, with a negative curvature along its mode. DFT relaxations from its two sides gave the structures before and after it. Those could stop at 0.05 eV/Å, so either may be a shelf and no true minimum.", "top_above_the_reactants_eV": {"covered": {"rev-vdW-DF2": 0.41, "r²SCAN+rVV10": 0.47, "optB88-vdW": 0.4, "RPBE": 0.42, "range": "0.07 eV, 16% of their mean size (0.07 eV without RPBE)"}}, "top_above_the_free_molecule_eV": {"covered": {"rev-vdW-DF2": -0.47, "r²SCAN+rVV10": -0.51, "optB88-vdW": -0.62, "RPBE": 0.53, "range": "1.15 eV, 216% of their mean size (0.15 eV without RPBE)", "signs": "differ, but only by RPBE's"}}, "rates": {"about": "By transition-state theory, at kT/h over the highest in free energy of the top and the two sides, with no tunnelling, diffusion or count of equivalent paths. Where two fragments meet, a constant is per site, and is to be multiplied by both coverages. The adsorbate's atoms vibrate harmonically on a rigid slab, with imaginary modes and those under 50 cm⁻¹ raised to that, which understates the entropy of what is loosely bound. They leave out the layer's own vibrations and the entropy of its arrangements. The products apart have no energy here, so no rise to them is counted.", "°C": [200, 300, 400], "forward": {"rev-vdW-DF2_zero_point_change_to_the_top_eV": -0.01, "rev-vdW-DF2_prefactor_over_the_top_at_300_°C_per_s": "1.9e+12", "log10_rate_constant_per_s": {"rev-vdW-DF2": [8.0, 8.7, 9.3], "r²SCAN+rVV10": [7.4, 8.2, 8.8], "optB88-vdW": [8.0, 8.8, 9.3], "RPBE": [7.8, 8.6, 9.2], "range": [0.6, 0.6, 0.5], "range_without_RPBE": [0.6, 0.6, 0.5]}}, "from_the_gas": {"about": "Of an ideal gas that is trapped at every collision, and then either leaves or takes this step, on 15 sites a nm². It assumes a free way to where the path begins, which may be a ready hole in the layer, so the real chance may be orders of magnitude lower.", "collisions_per_site_and_s_at_10_Pa": [8400.0, 7600.0, 7000.0], "log10_chance_per_collision_if_the_way_in_is_free": {"rev-vdW-DF2": [-1.1, -1.8, -2.2], "r²SCAN+rVV10": [-0.8, -1.5, -2.0], "optB88-vdW": [-0.1, -0.6, -1.2], "RPBE": [-11.8, -10.6, -9.7], "range": [11.7, 10.0, 8.5], "range_without_RPBE": [1.0, 1.2, 1.0]}}}, "in_rev-vdW-DF2": {"apart": {"Al(CH3)2Cl*": "Cl to 1 Sc; Al to a spectator's I", "Al(CH3)2*": "Al to 1 Al and 1 Sc; C to 1 Sc; H to 1 Sc; Al to a spectator's I"}, "along_the_path": {"before": {"eV_against_the_top_on_the_structures_mesh": -0.39, "parting_Al1–Cl10_Å": 2.32, "bonded": "Cl to 1 Al; Al to a spectator's I"}, "top": {"eV_against_the_top_on_the_structures_mesh": 0.0, "parting_Al1–Cl10_Å": 3.35, "bonded": "Cl to 1 Al and 1 Sc; Al to a spectator's I"}, "after": {"eV_against_the_top_on_the_structures_mesh": -0.16, "parting_Al1–Cl10_Å": 4.0, "bonded": "Cl to 2 Al and 1 Sc; Al to a spectator's I (×2)"}}, "at_the_top": {"bonds_to_the_slab_Å": {"Cl10–Al(s)": [2.33], "Cl10–Sc(s)": [2.66]}, "own_bonds_Å": {"Al1–C2": 1.95, "Al1–C6": 1.95}, "bader_charge_e": -0.11, "bader_charges_e": {"Al1": 2.15, "C2": -0.74, "C6": -0.74, "Cl10": -0.84}, "work_function_eV": {"the_layer_alone": 4.58, "with_it": 4.25}, "wavenumbers_cm-1": "14 62 77 94 112 122 135 144 165 186 226 233 560 586 615 672 699 721 1174 1179 1387 1392 1394 1402 2923 2927 2997 2997 3033 3033", "to_the_nearest_spectators_Å": ["Al1–I(l) 2.62", "H3–I(l) 3.12", "Cl10–I(l) 3.59"], "structure_Å": "Al1 0.00 0.00 4.22; C2 -1.76 0.56 4.85; H3 -2.50 0.69 4.04; H4 -1.70 1.50 5.41; H5 -2.15 -0.22 5.53; C6 1.69 0.37 5.13; H7 1.91 1.45 5.11; H8 2.54 -0.16 4.69; H9 1.59 0.07 6.18; Cl10 2.20 1.01 1.91; Sc(s) 2.82 2.71 -0.05; Al(s) 1.27 0.19 -0.07; I(l) -0.10 -2.25 2.88; I(l) -4.06 -1.35 2.27; I(l) 2.98 4.49 2.34"}}, "notes": ["On the clean face's lowest proposed path DFT found no saddle, as it only falls towards the products, so there is no top to compare.", "In RPBE the reactant lies above the free molecule at this structure, so barriers and rates from that state mean little there."], "doubts": ["The barrier to getting through the layer from the gas has no estimate here, and may be what limits this step.", "Some of these results are doubtful; see the notes after them."], "notes_on_the_results": {"doubts": ["In rev-vdW-DF2 2 of 5 starts of Al(CH3)2Cl* on the clean face didn't stay as they were. The lowest of those became Al(CH3)2* + Cl*, 0.12 eV below the given state, which may be short-lived.", "On a rigid slab the saddle has no imaginary mode, so its lowest one is left out of the rates."]}, "run_times": ["a search for a fragment's layers with the learned potential PET-MAD (76 atoms): 1,589 s on 16 vCPUs (AMD EPYC).", "anneals by molecular dynamics, and relaxations with a learned potential, and not DFT (70 atoms): 92 s on one shared H100.", "relaxations with a learned potential, and not DFT (70 atoms): 1 s on one shared H100.", "rev-vdW-DF2 relaxation of a slab in our DFT code, 4 runs (70 atoms): 42 to 53 s each on 16 vCPUs (AMD EPYC).", "rev-vdW-DF2 single point on a slab in our DFT code, with a search for lower electronic states, 4 runs (70 to 80 atoms): 15 to 193 s each on 16 vCPUs (AMD EPYC).", "a search for a fragment's poses with the learned potential PET-MAD (74 atoms): 777 s on 16 vCPUs (AMD EPYC).", "a search for a step's saddles with the learned potential PET-MAD, 2 runs (74 to 80 atoms): 800 to 1,372 s each on 16 vCPUs (AMD EPYC).", "a search for a fragment's poses among spectators with the learned potential PET-MAD (80 atoms): 1,291 s on 16 vCPUs (Intel Xeon).", "rev-vdW-DF2 search for a saddle and its ends in our DFT code, with the learned potential PET-MAD choosing the steps (80 atoms): 2,003 s on 16 vCPUs (Intel Xeon).", "r²SCAN+rVV10 single point on a slab in our DFT code, with a search for lower electronic states, 2 runs (70 to 80 atoms): 115 to 118 s each on 16 vCPUs (AMD EPYC).", "optB88-vdW single point on a slab in our DFT code, with a search for lower electronic states, 2 runs (70 to 80 atoms): 31 to 34 s each on 16 vCPUs (AMD EPYC).", "RPBE single point on a slab in our DFT code, with a search for lower electronic states, 2 runs (70 to 80 atoms): 22 to 30 s each on 16 vCPUs (AMD EPYC, Intel Xeon).", "rev-vdW-DF2 force constants of an adsorbate by finite differences in our DFT code, 2 runs (80 atoms): 372 to 457 s each on 16 vCPUs (AMD EPYC)."]}